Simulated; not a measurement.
{"formula": "LiNiGaF6", "space_group": "P4_2nm", "property": "relaxed structure and formation energy", "method": {"name": "r²SCAN+U (U = 2.4 eV on Ni)", "program": "dft", "known_error": "On oxides and halides with a U in our tests, it missed measured formation enthalpies by 0.03 eV per atom and volumes by 1% on average. Its competing phases and elements may have used any of our builds. Put on one zero, their energies agreed within 0.13 meV per atom in nine of ten, but about one magnetic run in fifty ended in another state."}, "notes": ["A learned potential took the relaxation's first steps, and DFT finished it. No distortion of lower symmetry was looked for, except any that an order of spins or orbitals brings, so the crystal may be unstable against one.", "The hull is built from a list of measured and predicted phases of these elements, in the same method. Most of those were relaxed by a learned potential and then loosely by DFT, which in a few left the potential's cell as it was.", "The energies of the metals with a U, and of O₂, F₂ and Cl₂, each have a shift that is fitted to measured formation enthalpies.", "In our tests on fluorides of Cr and Co, the method favoured the metal's higher valence by about 0.2 eV per metal atom, which bears on the energy above the hull.", "A label such as F1 counts that element's sites, in the structure's order.", "The formation energy is relative to bcc Li, Ni's fitted energy, α-Ga and F₂'s fitted energy.", "Our list of phases has no other structure of this formula, so none was compared.", "Its gap is called direct or indirect in the zone of the magnetic cell, which is twice as large as the crystal's primitive cell and folds its bands.", "In our tests on five chlorides and bromides, the gap in r²SCAN with a U was up to 1.5 eV too narrow. We have tested no fluoride, whose gap may be several eV too narrow.", "r²SCAN+U can choose the wrong magnetic order, or give one to a crystal that really has none."], "structure": {"cell": {"a": 4.605, "c": 8.969}, "sites": [["Li", "2a", 0, 0, 0], ["Ni", "2a", 0, 0, 0.3299], ["Ga", "2a", 0, 0, 0.6659], ["F", "4c", 0.1927, 0.1927, 0.5067], ["F", "4c", 0.1933, 0.1933, 0.8236], ["F", "4c", 0.2082, 0.2082, 0.1654]], "relaxed_in": "r²SCAN+U (U = 2.4 eV on Ni)", "before_relaxation": {"source": "a calculated one from the Alexandria database", "space_group": "P4_2nm", "cell": {"a": 4.666, "c": 9.136}, "sites": [["Li", "2a", 0, 0, 0], ["Ni", "2a", 0, 0, 0.3299], ["Ga", "2a", 0, 0, 0.6651], ["F", "4c", 0.1917, 0.1917, 0.5058], ["F", "4c", 0.1939, 0.1939, 0.823], ["F", "4c", 0.2076, 0.2076, 0.1663]]}}, "values": {"formation_energy_eV_per_atom": -2.8, "energy_above_hull_meV_per_atom": 0, "band_gap_eV": 5.48, "gap_is_direct": true, "least_direct_gap_eV": 5.48, "density_g_per_cm3": 4.35, "volume_Å3_per_atom": 10.56, "magnetic_order": "antiferromagnetic", "kind_of_order_is_decided_in_this_method": true, "net_moment_μB_per_formula_unit": 0.0, "dimensions_of_bonding": 3, "is_polar": true, "nearest_neighbours_Å": {"Ga–F": 1.89, "Li–F": 2.0, "Ni–F": 2.0}, "neighbours": {"Li": "6 F (2 at 2.00, 2 at 2.01 and 2 at 2.02 Å) [LiF₆ octahedron, angles 77 to 99°]", "Ni": "6 F (4 at 2.00 and 2 at 2.02 Å) [NiF₆ octahedron, angles 77 to 99°]", "Ga": "6 F (2 at 1.89 and 4 at 1.90 Å) [GaF₆ octahedron, angles 83 to 97°]", "F1": "1 Ga at 1.90 Å, 1 Li at 2.00 Å and 1 Ni at 2.02 Å", "F2": "1 Ga at 1.89 Å, 1 Ni at 2.00 Å and 1 Li at 2.02 Å", "F3": "1 Ga at 1.90 Å, 1 Ni at 2.00 Å and 1 Li at 2.01 Å"}, "shortest_distances_of_other_pairs_Å": {"Li–Ni": 2.96, "Li–Ga": 3.0, "Ni–Ga": 3.01}, "lowest_mixture_of_other_formulas": [{"formula": "LiGaF4", "space_group": "P2_1/c", "share_of_atoms": 0.667, "formation_energy_eV_per_atom": -3.027, "structure_is_by_analogy": true}, {"formula": "NiF2", "space_group": "P4_2/mnm", "share_of_atoms": 0.333, "formation_energy_eV_per_atom": -2.309, "structure_is_from": "the Materials Project"}], "energy_above_that_mixture_meV_per_atom": -13}, "notes_on_the_results": {"notes": ["Through its 6 F, Li shares edges with 1 Ni and 1 Ga, and corners with 4 Ni and 4 Ga. Through its 6 F, Ni shares edges with 1 Li and 1 Ga, and corners with 4 Li and 4 Ga. Through its 6 F, Ga shares edges with 1 Li and 1 Ni, and corners with 4 Li and 4 Ni.", "The relaxed crystal is itself among the listed phases, one from Alexandria.", "Occupations of the d shells' natural orbitals, out of 1 for each spin, with U = 2.4 eV on Ni: Ni, majority 1.00 × 5 and minority 1.00 × 3, 0.10 × 2."]}, "run_times": {"relaxation_and_ground_state": ["The learned potential PET-OMat, first guess at the structure, which DFT may not use (18 atoms): 9 s on 4 vCPUs (AMD EPYC).", "r²SCAN+U single point, 12 runs: from 6 s (18 atoms, 36 k-points, light settings) to 48 s (18 atoms, 75 k-points, spin-polarised) on 4 vCPUs (Intel Xeon), summing to 3.3 min.", "r²SCAN+U single point, 3 runs (spin-polarised): from 19 s (18 atoms, 192 k-points) to 53 s (36 atoms, 96 k-points) on 16 vCPUs (Intel Xeon), summing to 96 s.", "r²SCAN+U relaxation (18 atoms, 75 k-points, spin-polarised, 6 steps): 42 s on 16 vCPUs (Intel Xeon).", "r²SCAN+U single point with band energies, 2 runs (36 atoms, 96 k-points, spin-polarised): 42 s (bands at 44 k-points) and 2.3 min (bands at 71 k-points) on 16 vCPUs.", "Together these used 98 vCPU-minutes."]}}